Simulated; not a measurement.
{"formula": "La2BiH3", "space_group": "C2/m", "property": "refractive index and optical absorption", "method": {"name": "r²SCAN by independent particles, moved to HSE06's gap, without excitons, local fields, phonons or spin–orbit coupling", "program": "dft", "known_error": "In our tests on 54 crystals with direct gaps over 1.2 eV, it missed the refractive index measured below the gap by 3% on average, while Abbe numbers were about a quarter too high, and absorption near the edge was often only half the measured."}, "notes": ["If p, d or f levels of Bi form a band edge, spin–orbit coupling mixes them, which can brighten a weak or forbidden transition, though not one that parity forbids. r²SCAN misplaces the f levels of La, so the transitions from or to them are unreliable.", "The onsets share the error of HSE06's gap. In our tests on 56 compounds of Tl, Pb or Bi, HSE06 without spin–orbit coupling missed the measured gap by 0.5 eV on average, and was usually too wide.", "Coordinates of k are in the reciprocal axes of the conventional cell.", "The remaining notes are on the crystal's structure and ground state.", "The ground state's two gaps alone don't show whether spin–orbit coupling has inverted the bands.", "Without spin–orbit coupling, the gap in r²SCAN of a compound of Pb, Bi or Po can be far wider than the real one, as it is in PbTe and Bi₂Te₃.", "With spin–orbit coupling a gap in r²SCAN is usually too narrow, unless the bands are inverted, so it needn't be nearer the real one than the gap without."], "caution": "Some of these results are doubtful; see the notes after them.", "structure": {"cell": {"a": 16.049, "b": 4.196, "c": 7.603, "beta": 114.85}, "sites": [["La", "4i", 0.0275, 0, 0.2656], ["La", "4i", 0.298, 0, 0.3173], ["Bi", "4i", 0.3666, 0, 0.9511], ["H", "4i", 0.0946, 0, 0.6198], ["H", "4i", 0.1921, 0, 0.4752], ["H", "4i", 0.4382, 0, 0.5873]], "relaxed_in": "r²SCAN", "starting_structure": "a calculated one from the Alexandria database"}, "values": {"refractive_index_at_long_wavelengths": 3.56, "electronic_permittivity": 12.7, "refractive_index_at_589_nm": 3.97, "refractive_index_at_589_nm_by_polarisation": {"along b": 3.24, "along a": 3.72, "perpendicular to the ab plane": 4.81}, "birefringence_at_long_wavelengths": 0.132, "birefringence_at_589_nm": 1.575, "abbe_number": null, "onset_of_direct_absorption_at_1_per_μm_eV": 1.12, "onset_above_band_gap_eV": 0.24, "onset_of_direct_absorption_at_10_per_μm_eV": 1.42, "direct_absorption_at_589_nm_per_μm": 34, "efficiency_of_an_ideal_solar_cell_0.5_μm_thick_by_direct_absorption_percent": 23.6}, "ground_state": {"method": "r²SCAN", "program": "dft", "energy_above_hull_meV_per_atom": 11, "magnetic_order": "none"}, "notes_on_the_results": {"notes": ["Every transition is moved up by 0.11 eV, which makes the least direct gap 1.09 eV, as in HSE06. The band gap in HSE06 is 0.88 eV, and without phonons nothing is absorbed between the two.", "The transition across r²SCAN's least direct gap, at a point near k = (0, 0.07, 0), is weak: its Kane energy 2|p|²/m is 0.52 eV, as a mean over polarisations. The first transition at that point whose mean Kane energy is 1 eV or more lies 0.97 eV higher.", "The polarisations' onsets lie close together: their spread, from where one reaches 1 per μm to where all do, is 0.08 eV.", "Up to 8 eV, the mean ε₂, smoothed by 0.1 eV, has peaks of 13 at 2.2 eV and 9.4 at 4.8 eV.", "Light of 589 nm lies above the direct gap, so the index there is the real part of a complex one, which we haven't tested and which can change fast with the wavelength. The mean index doesn't rise from 656 nm to 486, where it is 3.95 and 3.27, so it has no Abbe number.", "Sunlight (AM1.5G) offers 52.1 mA/cm² above the band gap of 0.88 eV, of which a film 500 nm thick on a mirror, with no reflection at its front, absorbs 43.5 by direct transitions. With only the radiative loss of a perfect absorber with that gap, a film's efficiency would be 23.6%.", "Spin–orbit coupling, which is left out, narrows the least direct gap by 0.31 eV, and may move the onsets by as much. A solar cell's efficiency could be far from this one."]}, "run_times": {"this_property": ["HSE06 single point with band energies (12 atoms, 80 k-points, bands at 9 k-points): 41 s on 16 vCPUs (Intel Xeon).", "r²SCAN single point with independent-particle optics (12 atoms, 160 k-points, 80-point k-mesh for the optics, 134 bands, k·p interpolation between the k-points): 2.3 min on 4 vCPUs (Intel Xeon).", "r²SCAN single point with independent-particle optics (12 atoms, 160 k-points, 1 k-point for the optics, 66 empty bands): 37 s on 4 vCPUs (Intel Xeon).", "Together these used 23 vCPU-minutes."]}}